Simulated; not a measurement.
{"series": "Ions by the loss of CO from M(CO)5(PH3), in the gas", "what_changes": "the central atom, M", "about": "These values are gathered from the members' own records, and the series may have further members that aren't given here. A pair of members is compared in the methods that have both. The methods disagree on it if two put it in opposite orders, each by more than any stated margin, and it's otherwise too close to tell if one is within that margin. Signs are counted likewise. A percentage is null where the mean size is within the margin. Agreement between methods doesn't show that they're right.", "quantities": [{"quantity": "the threshold at 0 K of dissociative ionisation, in eV", "methods_and_checks": ["A threshold is the least energy that an electron has to bring for the parts at rest, with no barrier or resonance calculated, and a negative one means that the step gives out energy. Single points in PySCF, in a triple-zeta basis with diffuse functions (quadruple zeta for CCSD(T)), on ωB97X-D3(BJ) structures, with a shared spin–orbit shift and, unless the value is vertical, zero-point energy. A member may never have been made. Each ion has the lowest form that any start reached. Other isomers weren't searched for, and may lie lower. The check that follows covers only the members that are marked as within it. On 16 measured thresholds of dissociative ionisation (of halomethanes, three hydrides and three carbonyls), ωB97M-V is off by a mean of 0.25 eV (2.1%), which passes the limit of 3% that was set beforehand, as do its trends."], "members": [{"member": "e⁻ + Cr(CO)5(PH3) → Cr(CO)4(PH3)⁺ + CO + 2 e⁻", "note": "The methods disagree on the spin of Cr(CO)4(PH3)⁺: the doublet is lower in r²SCAN-D4 and B2GP-PLYP-D3(BJ), by up to 0.34 eV. The relaxed Cr(CO)4(PH3)⁺ is taken as the quartet in every method. ωB97M-V lies 0.70 eV outside the other functionals' range for this value, so the main value is unsure. In smaller compounds of transition metals where it did so, CCSD(T) usually lay towards the others. Its own record has more doubts.", "ωB97M-V": 8.39, "PBE0-D3(BJ)": 9.09, "r²SCAN-D4": 9.69, "B2GP-PLYP-D3(BJ)": 10.69}, {"member": "e⁻ + Mo(CO)5(PH3) → Mo(CO)4(PH3)⁺ + CO + 2 e⁻", "note": "ωB97M-V lies 0.55 eV outside the other functionals' range for this value, so the main value is unsure. In smaller compounds of transition metals where it did so, CCSD(T) usually lay towards the others.", "ωB97M-V": 8.93, "PBE0-D3(BJ)": 9.48, "r²SCAN-D4": 9.64, "B2GP-PLYP-D3(BJ)": 9.64}, {"member": "e⁻ + W(CO)5(PH3) → W(CO)4(PH3)⁺ + CO + 2 e⁻", "note": "ωB97M-V lies 0.54 eV outside the other functionals' range for this value, so the main value is unsure. In smaller compounds of transition metals where it did so, CCSD(T) usually lay towards the others.", "ωB97M-V": 9.26, "PBE0-D3(BJ)": 9.81, "r²SCAN-D4": 9.97, "B2GP-PLYP-D3(BJ)": 9.88}], "agreement": {"margin": 0.05, "all methods": {"on_each_member's_sign": {"agree": 3, "disagree": 0}, "on_each_pair's_order": {"agree": 1, "disagree": 2}}, "PBE0-D3(BJ) against ωB97M-V": {"on_each_member's_sign": {"agree": 3, "disagree": 0}, "on_each_pair's_order": {"agree": 3, "disagree": 0}, "mean_difference": 0.6, "mean_absolute_difference_as_percent_of_the_mean_size": 6.8, "mean_absolute_difference_in_changes_between_members_as_percent_of_their_mean_size": 17.2}, "r²SCAN-D4 against ωB97M-V": {"on_each_member's_sign": {"agree": 3, "disagree": 0}, "on_each_pair's_order": {"agree": 2, "disagree": 0, "too_close_to_tell": 1}, "mean_difference": 0.907, "mean_absolute_difference_as_percent_of_the_mean_size": 10.2, "mean_absolute_difference_in_changes_between_members_as_percent_of_their_mean_size": 67.8}, "B2GP-PLYP-D3(BJ) against ωB97M-V": {"on_each_member's_sign": {"agree": 3, "disagree": 0}, "on_each_pair's_order": {"agree": 1, "disagree": 2}, "mean_difference": 1.21, "mean_absolute_difference_as_percent_of_the_mean_size": 13.7, "mean_absolute_difference_in_changes_between_members_as_percent_of_their_mean_size": 193.1}}}, {"quantity": "the threshold at 0 K of dissociative attachment, with the electron on what remains, in eV", "methods_and_checks": ["A threshold is the least energy that an electron has to bring for the parts at rest, with no barrier or resonance calculated, and a negative one means that the step gives out energy. Single points in PySCF, in a triple-zeta basis with diffuse functions (quadruple zeta for CCSD(T)), on ωB97X-D3(BJ) structures, with a shared spin–orbit shift and, unless the value is vertical, zero-point energy. A member may never have been made. Each ion has the lowest form that any start reached. Other isomers weren't searched for, and may lie lower. Thresholds of attachment aren't checked against measurements."], "members": [{"member": "e⁻ + Cr(CO)5(PH3) → Cr(CO)4(PH3)⁻ + CO", "note": "In the reference determinant of B2GP-PLYP-D3(BJ), Cr(CO)4(PH3)⁻ is a mixture of spins (⟨S²⟩ is 1.08, against 0.75 for a pure doublet), which makes B2GP-PLYP-D3(BJ) less sure.", "ωB97M-V": 0.17, "PBE0-D3(BJ)": 0.14, "r²SCAN-D4": -0.01, "B2GP-PLYP-D3(BJ)": 0.74}, {"member": "e⁻ + Mo(CO)5(PH3) → Mo(CO)4(PH3)⁻ + CO", "ωB97M-V": 0.18, "PBE0-D3(BJ)": 0.18, "r²SCAN-D4": 0.05, "B2GP-PLYP-D3(BJ)": 0.22}, {"member": "e⁻ + W(CO)5(PH3) → W(CO)4(PH3)⁻ + CO", "ωB97M-V": 0.22, "PBE0-D3(BJ)": 0.26, "r²SCAN-D4": 0.15, "B2GP-PLYP-D3(BJ)": 0.35}], "agreement": {"margin": 0.05, "all methods": {"on_each_member's_sign": {"agree": 1, "disagree": 0, "too_close_to_tell": 2}, "on_each_pair's_order": {"agree": 0, "disagree": 2, "too_close_to_tell": 1}}, "PBE0-D3(BJ) against ωB97M-V": {"on_each_member's_sign": {"agree": 3, "disagree": 0}, "on_each_pair's_order": {"agree": 0, "disagree": 0, "too_close_to_tell": 3}, "mean_difference": 0.00333, "mean_absolute_difference_as_percent_of_the_mean_size": 12.3, "mean_absolute_difference_in_changes_between_members_as_percent_of_their_mean_size": null}, "r²SCAN-D4 against ωB97M-V": {"on_each_member's_sign": {"agree": 1, "disagree": 0, "too_close_to_tell": 2}, "on_each_pair's_order": {"agree": 0, "disagree": 0, "too_close_to_tell": 3}, "mean_difference": -0.127, "mean_absolute_difference_as_percent_of_the_mean_size": 66.7, "mean_absolute_difference_in_changes_between_members_as_percent_of_their_mean_size": null}, "B2GP-PLYP-D3(BJ) against ωB97M-V": {"on_each_member's_sign": {"agree": 3, "disagree": 0}, "on_each_pair's_order": {"agree": 0, "disagree": 0, "too_close_to_tell": 3}, "mean_difference": 0.247, "mean_absolute_difference_as_percent_of_the_mean_size": 129.8, "mean_absolute_difference_in_changes_between_members_as_percent_of_their_mean_size": null}}}]}